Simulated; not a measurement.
{"formula": "CoNi6Sn", "space_group": "P-6m2", "property": "relaxed structure and formation energy", "method": {"name": "r²SCAN", "program": "dft", "known_error": "On magnetic metals in our tests, it missed measured formation enthalpies by 0.08 eV per atom and volumes by 2% on average. Its competing phases and elements may have used any of our builds. Put on one zero, their energies agreed within 0.13 meV per atom in nine of ten, but about one magnetic run in fifty ended in another state."}, "notes": ["A learned potential took the relaxation's first steps, and DFT finished it. No distortion of lower symmetry was looked for, except any that an order of spins or orbitals brings, so the crystal may be unstable against one.", "The values with spin–orbit coupling rest on a further run, with no atom moved and the spins started along c. All the others leave it out.", "The hull is built from a list of measured and predicted phases of these elements, in the same method. Most of those were relaxed by a learned potential and then loosely by DFT, which in a few left the potential's cell as it was.", "In our tests the cohesive energies of 22 transition metals missed by 0.4 eV per atom on average, and a compound carries its elements' errors in proportion.", "The states at the Fermi level are averaged over about 0.1 eV.", "A label such as Ni1 counts that element's sites, in the structure's order.", "Our list of phases has no other structure of this formula, so none was compared.", "r²SCAN puts the magnetic metals Cr, Fe and Co too low in energy beside many of their compounds, so one that has been made can seem unstable, most of all where that element is among its competing phases. In our tests, the formation energies of CoSb, Co₂P, Zr₂Co, HfCo₂, FeGe, FeSi and Cr₃Si lay about 0.1 to 0.2 eV per atom above measured ones, but those of Pt's alloys with Cr or Fe (CrPt₃, FePt, FePt₃ and Fe₃Pt) lay about as far below. r²SCAN puts grey tin, the reference for Sn, about 0.1 eV per atom too far below white tin, the metal (against the real difference in Mehl et al., arXiv:2010.07168). So a metal's formation energy can be about 0.1 eV too high for each Sn atom, as our fit to measured intermetallics also finds, with a wide scatter. That changes its energy above the hull only where elemental Sn is a competing phase.", "r²SCAN can give a metal moments that are too large, or that the real one lacks, and can choose the wrong order."], "values": {"formation_energy_eV_per_atom": 0.011, "energy_above_hull_meV_per_atom": 85, "cohesive_energy_eV_per_atom": 4.48, "band_gap_eV": 0.0, "states_at_fermi_level_per_eV_per_atom": 1.08, "unenhanced_sommerfeld_coefficient_mJ_per_K2_per_mol_of_atoms": 2.54, "density_g_per_cm3": 9.45, "volume_Å3_per_atom": 11.64, "magnetic_order": "ferromagnetic", "kind_of_order_is_decided_in_this_method": true, "net_moment_μB_per_formula_unit": 5.02, "formation_energy_with_spin_orbit_eV_per_atom": 0.011, "band_gap_with_spin_orbit_eV": 0.0, "states_at_fermi_level_with_spin_orbit_per_eV_per_atom": 1.07, "dimensions_of_bonding": 3, "is_polar": false, "nearest_neighbours_Å": {"Ni–Ni": 2.4, "Co–Ni": 2.53, "Ni–Sn": 2.55}, "neighbours": {"Co": "12 Ni (6 at 2.53 and 6 at 2.55 Å) [anticuboctahedron]", "Ni1": "8 Ni (2 at 2.40, 4 at 2.52 and 2 at 2.69 Å), 2 Co at 2.55 Å and 2 Sn at 2.59 Å [anticuboctahedron]", "Ni2": "8 Ni (6 at 2.52 and 2 at 2.57 Å), 2 Co at 2.53 Å and 2 Sn at 2.55 Å [anticuboctahedron]", "Sn": "12 Ni (6 at 2.55 and 6 at 2.59 Å) [anticuboctahedron]"}, "shortest_distances_of_other_pairs_Å": {"Co–Sn": 3.6}, "lowest_mixture_of_other_formulas": [{"formula": "CoNi8", "space_group": "I4/mmm", "share_of_atoms": 0.562, "formation_energy_eV_per_atom": -0.007, "structure_is_from": "Alexandria"}, {"formula": "Ni3Sn2", "space_group": "Pnma", "share_of_atoms": 0.312, "formation_energy_eV_per_atom": -0.215, "structure_is_from": "the Materials Project"}, {"formula": "CoNi", "space_group": "Pmma", "share_of_atoms": 0.125, "formation_energy_eV_per_atom": -0.024, "structure_is_from": "our own calculations"}], "energy_above_that_mixture_meV_per_atom": 85}, "structure": {"cell": {"a": 5.094, "c": 4.144}, "sites": [["Co", "1a", 0, 0, 0], ["Ni", "3j", 0.5093, 0.4907, 0], ["Ni", "3k", 0.8351, 0.1649, 0.5], ["Sn", "1d", "1/3", "2/3", 0.5]], "relaxed_in": "r²SCAN", "before_relaxation": {"source": "a calculated one from the Open Quantum Materials Database", "space_group": "P-6m2", "cell": {"a": 5.113, "c": 4.158}, "sites": [["Co", "1a", 0, 0, 0], ["Ni", "3j", 0.5082, 0.4918, 0], ["Ni", "3k", 0.8366, 0.1634, 0.5], ["Sn", "1d", "1/3", "2/3", 0.5]]}}, "notes_on_the_results": {"notes": ["The formation energy is relative to ferromagnetic fcc Co (lower in r²SCAN than its usual form), ferromagnetic fcc Ni and grey Sn."]}, "run_times": {"relaxation_and_ground_state": ["The learned potential PET-OMat, first guess at the structure, which DFT may not use (8 atoms): 7 s on 4 vCPUs (AMD EPYC).", "r²SCAN single point, 9 runs: from 10 s (8 atoms, 441 k-points, light settings) to 62 s (8 atoms, 1,200 k-points, spin-polarised) on 4 vCPUs (Intel Xeon), summing to 4.1 min.", "r²SCAN single point, 5 runs (spin-polarised): from 22 s (16 atoms, 448 k-points) to 2.0 min (32 atoms, 108 k-points, light settings) on 16 vCPUs, summing to 5.2 min.", "r²SCAN relaxation, 3 runs (spin-polarised): from 29 s (8 atoms, 576 k-points, 5 steps) to 5.0 min (32 atoms, 120 k-points, 7 steps) on 16 vCPUs (Intel Xeon), summing to 6.7 min.", "r²SCAN single point with band energies (8 atoms, 1,200 k-points, bands at 209 k-points, spin-polarised): 15 s on 16 vCPUs (AMD EPYC).", "r²SCAN single point with density of states (8 atoms, 252 k-points, 2,016-point k-mesh for the density of states, spin-polarised): 90 s on 4 vCPUs (Intel Xeon).", "r²SCAN+SOC single point with density of states (8 atoms, 252 k-points, 2,016-point k-mesh for the density of states): 21 s on 16 vCPUs (AMD EPYC).", "Together these used 3.7 vCPU-hours."]}}